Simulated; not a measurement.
{"material": "Ta₅Si₃ on AlSb(110)", "family": "metallic compounds on III–V and II–VI semiconductors", "design": {"semiconductor": "AlSb", "face": "(110)", "contact": "Ta5Si3"}, "name": "Ta₅Si₃ on AlSb(110)", "semiconductor": "AlSb", "semiconductor_face": "(110)", "contact": "Ta5Si3", "contact_structure": "relaxed from COD 1528331", "contact_space_group": "I4/mcm", "spin": "none, so any magnetic order is left out", "terminating_element": null, "segregated_element": null, "method": "Periodic cells of alternating semiconductor and contact, each with two interfaces and its own orientation of the contact, which takes the strain. The learned potential PET-MAD chose each cell's endings and arrangement. Our DFT code then relaxed all but the semiconductor's middle in r²SCAN (PAW, 480 eV). A barrier joins r²SCAN's Fermi level to the bulk's HSE06 band edges through the electrostatic potential in that middle, with spin–orbit coupling in the valence edge. It and the interface energy are means of the cell's two interfaces. The interface energy is against the bulk semiconductor and the strained contact, whose strain energy is the learned potential's, at the chemical potentials given, which are in the middle of any range that is left free, and against the pure element for any added atoms. That with no reservoir has each cell at the potentials that favour it least, of those that the two crystals allow. A relaxation has settled once its forces are under 0.12 eV/Å and the next step promises under 0.03 eV, or once they are under 0.35 eV/Å and two steps have gained under 0.03 eV.", "check_against_measurements": {"summary": "This method failed its comparison with measurements on such contacts. Against 47 published barriers of cleanly laid contacts on III–V crystals, nearly all pure metals and two on an antimony-covered face, it was 0.30 eV off (root mean square), and 0.19 eV too low on average. The difference between two contacts on one crystal was 0.22 eV off, which is worse than the 0.17 eV of predicting none, though the difference between two semiconductors under one metal did beat that. These compounds, the ordered alloys and interface energies are unchecked. So these values are this method's, and aren't known to be a real contact's.", "properties": {}}, "notes": ["every interface is clean and at 0 K; the search lets the outer 3 to 4 Å of each crystal mix, which for a reactive metal can take up most or all of the contact, as that may be only 11 Å thick", "the search is short and can miss the lowest arrangement, and the barriers have no image lowering or band bending", "the k-mesh is shifted to leave out the zone's centre, so states at a band's very edge aren't sampled; a negative barrier means that the Fermi level lies in the band, and its size is rough", "VASP supplied the band edges' small steps from the k-mesh to the true extrema, and the spin–orbit shift"], "electron_barrier_eV": 0.96, "hole_barrier_eV": 0.61, "hse06_band_gap_eV": 1.57, "interface_energy_J_per_m2": 1.42, "interface_energy_with_no_reservoir_J_per_m2": 1.84, "values_are": "means over the cells", "cells_without_a_result": 0, "barrier_standard_error_eV": 0.15, "barrier_standard_error_is": "from the difference between a cell's two interfaces", "chemical_potentials_against_the_elements_eV": {"Al": -0.27, "Sb": -0.27, "Ta": -0.53, "Si": -0.89}, "cells": [{"contact_face": "(001)", "contact_strains_percent": [0.4, -5.3], "area_angstrom2": 81.0, "formula": "Al42Sb39Si28Ta57", "electron_barrier_eV": 1.0, "hole_barrier_eV": 0.57, "interface_energy_J_per_m2": 1.43, "rough_electron_barriers_at_the_semiconductors_upper_and_lower_faces_from_the_field_in_its_middle_eV": [1.3, 0.71], "k_mesh": [4, 2, 1], "largest_force_eV_per_angstrom": 0.045, "relaxation_settled": true, "thickest_mixed_layer_angstrom": 0.8, "contact_atoms": 85, "contact_atoms_over_3.6_angstrom_from_the_semiconductors": 60, "structure_from_the_learned_potential": {"lattice_angstrom": [[0.0, 6.18, 0.0], [-13.11, 0.0, 0.0], [0.93, 3.028, 44.944]], "species": ["Ta", "Ta", "Ta", "Ta", "Ta", "Ta", "Ta", "Ta", "Si", "Si", "Si", "Si", "Ta", "Ta", "Ta", "Ta", "Ta", "Ta", "Ta", "Ta", "Al", "Al", "Al", "Sb", "Al", "Al", "Sb", "Sb", "Al", "Sb", "Sb", "Al", "Sb", "Al", "Sb", "Al", "Sb", "Al", "Al", "Sb", "Al", "Al", "Al", "Sb", "Sb", "Sb", "Al", "Al", "Al", "Sb", "Sb", "Sb", "Al", "Al", "Al", "Sb", "Sb", "Sb", "Al", "Al", "Al", "Sb", "Sb", "Sb", "Al", "Al", "Al", "Sb", "Sb", "Sb", "Al", "Al", "Al", "Sb", "Sb", "Sb", "Al", "Sb", "Sb", "Al", "Sb", "Al", "Sb", "Al", "Al", "Sb", "Al", "Sb", "Al", "Sb", "Al", "Sb", "Sb", "Sb", "Ta", "Al", "Al", "Sb", "Sb", "Al", "Al", "Al", "Ta", "Ta", "Ta", "Ta", "Ta", "Ta", "Ta", "Ta", "Si", "Si", "Si", "Si", "Ta", "Ta", "Ta", "Ta", "Ta", "Ta", "Ta", "Ta", "Si", "Si", "Si", "Si", "Si", "Si", "Si", "Si", "Ta", "Ta", "Ta", "Ta", "Ta", "Ta", "Ta", "Ta", "Ta", "Ta", "Ta", "Ta", "Si", "Si", "Si", "Si", "Ta", "Ta", "Ta", "Ta", "Ta", "Ta", "Ta", "Ta", "Si", "Si", "Si", "Si", "Si", "Si", "Si", "Si", "Ta", "Ta", "Ta", "Ta"], "cartesian_positions_angstrom": [[-9.742, 5.91, -16.619], [-3.186, 5.899, -16.612], [-5.354, 3.869, -16.616], [-8.615, 2.833, -16.608], [-2.085, 2.801, -16.61], [-11.911, 3.868, -16.606], [-13.036, 0.763, -16.598], [-6.448, 0.792, -16.599], [-10.825, 1.8, -15.509], [-7.574, 4.944, -15.43], [-4.267, 1.786, -15.417], [-0.965, 4.85, -15.414], [-6.479, 2.836, -14.281], [-9.78, 3.908, -14.264], [-3.173, 3.912, -14.259], [-11.859, 5.917, -14.229], [-13.035, 2.712, -14.219], [-2.101, 0.722, -14.203], [-5.36, 5.853, -14.202], [-8.662, 0.898, -14.194], [-4.334, 1.916, -12.826], [-7.589, 4.773, -12.736], [-0.762, 4.992, -12.613], [-10.881, 2.01, -12.357], [-10.077, 5.559, -12.154], [-3.526, 5.549, -12.151], [-1.769, 2.421, -12.029], [-6.838, 1.172, -11.958], [-6.535, 3.053, -9.958], [-13.088, 4.774, -9.881], [-8.793, 4.612, -9.891], [-11.005, 3.068, -9.845], [-4.331, 4.632, -9.772], [-2.089, 3.222, -9.486], [-6.581, 1.589, -7.685], [-8.726, 6.167, -7.669], [-10.905, 1.54, -7.661], [-13.063, 6.185, -7.635], [-4.432, 0.016, -7.62], [-2.18, 1.445, -7.565], [-10.925, 3.09, -5.463], [-6.555, 3.09, -5.463], [-2.185, 3.09, -5.463], [-13.11, 4.635, -5.463], [-8.74, 4.635, -5.463], [-4.37, 4.635, -5.463], [-8.74, 0.0, -3.278], [-4.37, 0.0, -3.278], [-13.11, 0.0, -3.278], [-10.925, 1.545, -3.278], [-6.555, 1.545, -3.278], [-2.185, 1.545, -3.278], [-6.555, 3.09, -1.092], [-2.185, 3.09, -1.092], [-10.925, 3.09, -1.092], [-8.74, 4.635, -1.092], [-4.37, 4.635, -1.092], [0.0, 4.635, -1.092], [-4.37, 0.0, 1.092], [-13.11, 0.0, 1.092], [-8.74, 0.0, 1.092], [-6.555, 1.545, 1.092], [-2.185, 1.545, 1.092], [-10.925, 1.545, 1.092], [-2.185, 3.09, 3.278], [-10.925, 3.09, 3.278], [-6.555, 3.09, 3.278], [-4.37, 4.635, 3.278], [0.0, 4.635, 3.278], [-8.74, 4.635, 3.278], [-13.11, 0.0, 5.463], [-8.74, 0.0, 5.463], [-4.37, 0.0, 5.463], [-2.185, 1.545, 5.463], [-10.925, 1.545, 5.463], [-6.555, 1.545, 5.463], [-10.955, 3.124, 7.612], [-0.058, 4.616, 7.629], [-8.726, 4.606, 7.632], [-6.499, 3.129, 7.626], [-4.323, 4.668, 7.684], [-2.217, 2.992, 7.727], [-10.954, 1.44, 9.693], [-0.218, 0.119, 9.711], [-8.702, 0.041, 9.747], [-6.497, 1.504, 9.766], [-4.219, 0.044, 9.898], [-2.215, 1.778, 10.1], [-10.846, 3.219, 11.619], [-13.057, 4.661, 11.822], [-6.539, 3.024, 11.915], [-8.679, 4.767, 11.977], [-4.383, 4.577, 12.065], [-2.665, 1.048, 13.977], [-6.549, 4.891, 14.117], [-12.134, 5.638, 14.127], [-1.112, 4.013, 14.132], [-10.576, 2.427, 14.136], [-6.605, 1.768, 14.421], [-3.654, 4.679, 14.693], [-9.54, 5.009, 14.694], [-0.095, 1.724, 14.887], [-4.502, 0.751, 16.242], [-1.179, 5.798, 16.251], [-8.711, 2.738, 16.255], [-12.101, 3.856, 16.259], [-10.954, 0.709, 16.284], [-2.297, 2.731, 16.291], [-5.567, 3.777, 16.369], [-7.662, 5.887, 16.376], [-0.064, 1.731, 17.471], [-3.36, 4.852, 17.492], [-9.88, 4.796, 17.49], [-6.612, 1.738, 17.647], [-1.146, 3.802, 18.658], [-10.987, 2.75, 18.667], [-2.25, 0.718, 18.668], [-12.094, 5.844, 18.666], [-8.835, 0.715, 18.691], [-4.399, 2.754, 18.694], [-5.53, 5.834, 18.704], [-7.705, 3.82, 18.708], [-12.32, 4.031, 20.485], [-5.759, 4.031, 20.518], [-7.476, 5.62, 20.519], [-0.918, 5.612, 20.486], [-9.048, 2.525, 20.504], [-2.477, 2.525, 20.498], [-10.76, 0.942, 20.496], [-4.191, 0.942, 20.505], [-0.064, 1.731, 20.473], [-6.618, 1.734, 20.513], [-9.901, 4.824, 20.484], [-3.335, 4.824, 20.482], [-8.818, 0.716, 22.315], [-2.249, 0.708, 22.305], [-10.986, 2.758, 22.306], [-4.419, 2.753, 22.314], [-12.089, 5.842, 22.303], [-5.529, 5.845, 22.318], [-7.707, 3.803, 22.318], [-1.146, 3.802, 22.305], [-9.899, 4.824, 23.506], [-3.336, 4.824, 23.508], [-0.062, 1.732, 23.502], [-6.618, 1.735, 23.509], [-10.983, 0.711, 24.704], [-4.422, 0.714, 24.705], [-12.089, 3.801, 24.703], [-5.531, 3.803, 24.707], [-1.144, 5.843, 24.706], [-7.703, 5.847, 24.708], [-2.252, 2.752, 24.704], [-8.81, 2.758, 24.71], [-2.483, 0.939, 26.512], [-9.041, 0.943, 26.511], [-10.756, 2.525, 26.514], [-4.195, 2.526, 26.516], [-12.318, 5.609, 26.517], [-5.759, 5.62, 26.51], [-0.919, 4.025, 26.512], [-7.47, 4.04, 26.519], [-3.338, 4.821, 26.524], [-9.896, 4.823, 26.538], [-0.063, 1.726, 26.54], [-6.618, 1.74, 26.535]]}, "structure_relaxed_in_r2scan": {"lattice_angstrom": [[0.0, 6.18, 0.0], [-13.11, 0.0, 0.0], [0.925, 3.049, 44.988]], "species": ["Ta", "Ta", "Ta", "Ta", "Ta", "Ta", "Ta", "Ta", "Si", "Si", "Si", "Si", "Ta", "Ta", "Ta", "Ta", "Ta", "Ta", "Ta", "Ta", "Al", "Al", "Al", "Sb", "Al", "Al", "Sb", "Sb", "Al", "Sb", "Sb", "Al", "Sb", "Al", "Sb", "Al", "Sb", "Al", "Al", "Sb", "Al", "Al", "Al", "Sb", "Sb", "Sb", "Al", "Al", "Al", "Sb", "Sb", "Sb", "Al", "Al", "Al", "Sb", "Sb", "Sb", "Al", "Al", "Al", "Sb", "Sb", "Sb", "Al", "Al", "Al", "Sb", "Sb", "Sb", "Al", "Al", "Al", "Sb", "Sb", "Sb", "Al", "Sb", "Sb", "Al", "Sb", "Al", "Sb", "Al", "Al", "Sb", "Al", "Sb", "Al", "Sb", "Al", "Sb", "Sb", "Sb", "Ta", "Al", "Al", "Sb", "Sb", "Al", "Al", "Al", "Ta", "Ta", "Ta", "Ta", "Ta", "Ta", "Ta", "Ta", "Si", "Si", "Si", "Si", "Ta", "Ta", "Ta", "Ta", "Ta", "Ta", "Ta", "Ta", "Si", "Si", "Si", "Si", "Si", "Si", "Si", "Si", "Ta", "Ta", "Ta", "Ta", "Ta", "Ta", "Ta", "Ta", "Ta", "Ta", "Ta", "Ta", "Si", "Si", "Si", "Si", "Ta", "Ta", "Ta", "Ta", "Ta", "Ta", "Ta", "Ta", "Si", "Si", "Si", "Si", "Si", "Si", "Si", "Si", "Ta", "Ta", "Ta", "Ta"], "cartesian_positions_angstrom": [[-9.727, 5.888, -16.611], [-3.176, 5.875, -16.602], [-5.353, 3.837, -16.605], [-8.605, 2.826, -16.602], [-2.084, 2.794, -16.61], [-11.917, 3.855, -16.595], [-13.029, 0.74, -16.576], [-6.436, 0.764, -16.598], [-10.815, 1.779, -15.506], [-7.565, 4.932, -15.399], [-4.262, 1.759, -15.402], [-0.963, 4.825, -15.374], [-6.445, 2.844, -14.227], [-9.751, 3.861, -14.234], [-3.144, 3.855, -14.248], [-11.836, 5.891, -14.219], [-13.015, 2.697, -14.197], [-2.078, 0.711, -14.198], [-5.359, 5.843, -14.2], [-8.642, 0.918, -14.193], [-4.3, 1.871, -12.834], [-7.572, 4.767, -12.759], [-0.767, 4.977, -12.634], [-10.888, 1.958, -12.369], [-10.027, 5.531, -12.146], [-3.506, 5.53, -12.171], [-1.699, 2.391, -12.011], [-6.83, 1.121, -11.946], [-6.558, 3.11, -10.013], [-13.092, 4.792, -9.9], [-8.85, 4.614, -9.846], [-11.031, 3.038, -9.845], [-4.328, 4.655, -9.785], [-2.095, 3.237, -9.495], [-6.583, 1.627, -7.722], [-8.732, 6.201, -7.65], [-10.933, 1.54, -7.646], [-13.084, 6.175, -7.632], [-4.441, 0.03, -7.623], [-2.19, 1.463, -7.574], [-10.925, 3.09, -5.463], [-6.555, 3.09, -5.463], [-2.185, 3.09, -5.463], [-13.11, 4.635, -5.463], [-8.74, 4.635, -5.463], [-4.37, 4.635, -5.463], [-8.74, 0.0, -3.278], [-4.37, 0.0, -3.278], [-13.11, 0.0, -3.278], [-10.925, 1.545, -3.278], [-6.555, 1.545, -3.278], [-2.185, 1.545, -3.278], [-6.555, 3.09, -1.092], [-2.185, 3.09, -1.092], [-10.925, 3.09, -1.092], [-8.74, 4.635, -1.092], [-4.37, 4.635, -1.092], [0.0, 4.635, -1.092], [-4.37, 0.0, 1.092], [-13.11, 0.0, 1.092], [-8.74, 0.0, 1.092], [-6.555, 1.545, 1.092], [-2.185, 1.545, 1.092], [-10.925, 1.545, 1.092], [-2.185, 3.09, 3.278], [-10.925, 3.09, 3.278], [-6.555, 3.09, 3.278], [-4.37, 4.635, 3.278], [0.0, 4.635, 3.278], [-8.74, 4.635, 3.278], [-13.11, 0.0, 5.463], [-8.74, 0.0, 5.463], [-4.37, 0.0, 5.463], [-2.185, 1.545, 5.463], [-10.925, 1.545, 5.463], [-6.555, 1.545, 5.463], [-10.953, 3.11, 7.619], [-0.052, 4.616, 7.63], [-8.733, 4.601, 7.62], [-6.501, 3.137, 7.62], [-4.324, 4.669, 7.676], [-2.213, 3.0, 7.72], [-10.958, 1.441, 9.708], [-0.217, 0.124, 9.707], [-8.7, 0.041, 9.727], [-6.5, 1.498, 9.741], [-4.222, 0.056, 9.885], [-2.209, 1.793, 10.094], [-10.844, 3.215, 11.633], [-13.046, 4.664, 11.831], [-6.523, 2.993, 11.888], [-8.672, 4.749, 11.963], [-4.43, 4.608, 12.063], [-2.702, 1.07, 13.976], [-6.594, 4.863, 14.099], [-12.156, 5.658, 14.139], [-1.131, 4.003, 14.128], [-10.489, 2.362, 14.118], [-6.595, 1.767, 14.444], [-3.67, 4.71, 14.681], [-9.547, 4.98, 14.696], [-0.099, 1.733, 14.865], [-4.48, 0.784, 16.249], [-1.198, 5.826, 16.23], [-8.722, 2.716, 16.257], [-12.056, 3.814, 16.218], [-10.958, 0.7, 16.282], [-2.31, 2.743, 16.285], [-5.575, 3.789, 16.347], [-7.665, 5.907, 16.351], [-0.068, 1.73, 17.456], [-3.37, 4.868, 17.451], [-9.872, 4.786, 17.45], [-6.612, 1.742, 17.64], [-1.158, 3.808, 18.634], [-10.996, 2.76, 18.656], [-2.248, 0.711, 18.658], [-12.075, 5.847, 18.654], [-8.836, 0.705, 18.677], [-4.396, 2.764, 18.676], [-5.518, 5.832, 18.692], [-7.72, 3.826, 18.696], [-12.317, 4.034, 20.48], [-5.754, 4.031, 20.514], [-7.481, 5.62, 20.516], [-0.923, 5.614, 20.48], [-9.041, 2.526, 20.502], [-2.468, 2.53, 20.493], [-10.765, 0.944, 20.494], [-4.196, 0.945, 20.504], [-0.063, 1.734, 20.472], [-6.619, 1.735, 20.508], [-9.903, 4.824, 20.502], [-3.335, 4.827, 20.501], [-8.818, 0.719, 22.332], [-2.244, 0.716, 22.321], [-10.991, 2.752, 22.323], [-4.418, 2.753, 22.33], [-12.089, 5.837, 22.322], [-5.527, 5.841, 22.331], [-7.709, 3.811, 22.335], [-1.144, 3.809, 22.322], [-9.902, 4.826, 23.535], [-3.336, 4.825, 23.532], [-0.063, 1.735, 23.526], [-6.619, 1.734, 23.519], [-10.988, 0.719, 24.735], [-4.426, 0.725, 24.722], [-12.086, 3.807, 24.738], [-5.531, 3.809, 24.735], [-1.144, 5.837, 24.731], [-7.704, 5.847, 24.737], [-2.25, 2.749, 24.731], [-8.81, 2.751, 24.731], [-2.481, 0.937, 26.557], [-9.038, 0.946, 26.558], [-10.762, 2.53, 26.563], [-4.2, 2.523, 26.564], [-12.308, 5.614, 26.568], [-5.753, 5.621, 26.55], [-0.924, 4.029, 26.565], [-7.475, 4.038, 26.563], [-3.339, 4.82, 26.555], [-9.892, 4.825, 26.571], [-0.067, 1.728, 26.564], [-6.616, 1.74, 26.554]]}}, {"contact_face": "(110)", "contact_strains_percent": [4.2, -5.3], "area_angstrom2": 54.0, "formula": "Al24Sb24Si20Ta36", "electron_barrier_eV": 0.93, "hole_barrier_eV": 0.65, "interface_energy_J_per_m2": 1.41, "k_mesh": [4, 4, 1], "largest_force_eV_per_angstrom": 0.1, "relaxation_settled": true, "thickest_mixed_layer_angstrom": 0.0, "contact_atoms": 56, "contact_atoms_over_3.6_angstrom_from_the_semiconductors": 40, "structure_from_the_learned_potential": {"lattice_angstrom": [[4.37, 6.18, 0.0], [-4.37, 6.18, 0.0], [2.154, 3.074, 42.333]], "species": ["Ta", "Ta", "Ta", "Ta", "Si", "Si", "Si", "Ta", "Ta", "Si", "Si", "Ta", "Ta", "Ta", "Ta", "Al", "Al", "Sb", "Sb", "Al", "Sb", "Sb", "Al", "Sb", "Al", "Al", "Sb", "Al", "Al", "Sb", "Sb", "Al", "Al", "Sb", "Sb", "Al", "Al", "Sb", "Sb", "Al", "Al", "Sb", "Sb", "Al", "Al", "Sb", "Sb", "Al", "Al", "Sb", "Sb", "Sb", "Al", "Al", "Sb", "Al", "Sb", "Sb", "Al", "Sb", "Sb", "Al", "Al", "Ta", "Ta", "Ta", "Ta", "Si", "Si", "Ta", "Ta", "Si", "Si", "Si", "Ta", "Ta", "Ta", "Ta", "Si", "Ta", "Ta", "Si", "Ta", "Ta", "Si", "Ta", "Ta", "Si", "Ta", "Ta", "Ta", "Ta", "Si", "Si", "Si", "Ta", "Ta", "Si", "Ta", "Ta", "Si", "Ta", "Ta", "Si"], "cartesian_positions_angstrom": [[0.751, 9.408, -16.572], [-0.716, 3.239, -16.566], [0.745, 5.648, -16.54], [3.656, 5.634, -16.537], [-3.351, 7.518, -16.492], [-0.997, 7.52, -16.493], [2.205, 7.557, -15.399], [-2.172, 5.674, -15.078], [2.199, 3.152, -15.066], [-0.052, 10.483, -14.259], [0.09, 4.343, -14.258], [0.014, 7.57, -14.093], [0.022, 1.409, -14.091], [-2.166, 3.235, -13.671], [2.222, 5.773, -13.666], [-3.546, 5.534, -12.297], [-0.831, 5.531, -12.288], [-2.165, 8.063, -12.285], [2.166, 7.57, -11.65], [2.194, 3.183, -9.898], [-0.061, 4.625, -9.872], [0.072, 10.815, -9.869], [2.186, 9.231, -9.582], [-2.18, 7.775, -7.718], [-0.038, 6.167, -7.666], [-4.327, 6.171, -7.664], [2.188, 7.618, -7.523], [-2.185, 9.27, -5.463], [-2.185, 3.09, -5.463], [0.0, 10.816, -5.463], [0.0, 4.635, -5.463], [0.0, 0.0, -3.278], [0.0, 6.18, -3.278], [-2.185, 7.725, -3.278], [2.185, 7.725, -3.278], [-2.185, 9.27, -1.092], [-2.185, 3.09, -1.092], [0.0, 10.816, -1.092], [0.0, 4.635, -1.092], [0.0, 0.0, 1.092], [0.0, 6.18, 1.092], [-2.185, 7.725, 1.092], [2.185, 7.725, 1.092], [2.185, 3.09, 3.278], [-2.185, 3.09, 3.278], [0.0, 10.816, 3.278], [0.0, 4.635, 3.278], [0.0, 0.0, 5.463], [0.0, 6.18, 5.463], [-2.185, 7.725, 5.463], [2.185, 7.725, 5.463], [-0.001, 4.529, 7.526], [2.141, 9.26, 7.663], [-2.15, 9.256, 7.665], [-0.005, 10.863, 7.715], [-0.0, 6.137, 9.586], [2.116, 7.721, 9.869], [-2.122, 7.712, 9.867], [-0.007, 0.094, 9.892], [0.005, 4.463, 11.648], [-0.011, 11.151, 12.279], [-1.366, 8.614, 12.293], [1.351, 8.618, 12.297], [-0.019, 2.669, 13.668], [-0.016, 6.306, 13.674], [-2.205, 4.481, 14.091], [2.179, 4.475, 14.093], [2.243, 7.386, 14.255], [-2.27, 7.4, 14.258], [-0.011, 0.045, 15.069], [-0.01, 8.746, 15.079], [-0.014, 4.45, 15.401], [1.164, 10.592, 16.495], [-1.189, 10.59, 16.495], [-1.47, 2.533, 16.535], [1.441, 2.534, 16.537], [-1.464, 6.308, 16.569], [1.44, 6.305, 16.571], [-0.014, 4.408, 17.725], [-0.012, 0.041, 18.079], [-0.012, 8.778, 18.076], [2.177, 7.513, 18.851], [2.178, 4.41, 18.848], [-2.205, 4.411, 18.848], [-2.203, 7.513, 18.852], [-0.012, 6.249, 19.629], [-0.013, 2.582, 19.635], [-0.014, 10.595, 20.002], [1.433, 8.709, 21.165], [-1.464, 8.711, 21.166], [2.91, 6.302, 21.166], [-2.936, 6.301, 21.167], [1.144, 4.418, 21.167], [-1.172, 4.416, 21.168], [-0.014, 10.594, 22.331], [-0.013, 6.251, 22.705], [-0.012, 2.581, 22.703], [-2.202, 7.512, 23.481], [-2.206, 4.41, 23.487], [2.178, 4.412, 23.485], [2.174, 7.514, 23.481], [-0.014, 0.041, 24.256], [-0.015, 8.781, 24.261], [-0.012, 4.41, 24.609]]}, "structure_relaxed_in_r2scan": {"lattice_angstrom": [[4.37, 6.18, 0.0], [-4.37, 6.18, 0.0], [2.161, 3.053, 42.388]], "species": ["Ta", "Ta", "Ta", "Ta", "Si", "Si", "Si", "Ta", "Ta", "Si", "Si", "Ta", "Ta", "Ta", "Ta", "Al", "Al", "Sb", "Sb", "Al", "Sb", "Sb", "Al", "Sb", "Al", "Al", "Sb", "Al", "Al", "Sb", "Sb", "Al", "Al", "Sb", "Sb", "Al", "Al", "Sb", "Sb", "Al", "Al", "Sb", "Sb", "Al", "Al", "Sb", "Sb", "Al", "Al", "Sb", "Sb", "Sb", "Al", "Al", "Sb", "Al", "Sb", "Sb", "Al", "Sb", "Sb", "Al", "Al", "Ta", "Ta", "Ta", "Ta", "Si", "Si", "Ta", "Ta", "Si", "Si", "Si", "Ta", "Ta", "Ta", "Ta", "Si", "Ta", "Ta", "Si", "Ta", "Ta", "Si", "Ta", "Ta", "Si", "Ta", "Ta", "Ta", "Ta", "Si", "Si", "Si", "Ta", "Ta", "Si", "Ta", "Ta", "Si", "Ta", "Ta", "Si"], "cartesian_positions_angstrom": [[0.738, 9.433, -16.609], [-0.719, 3.262, -16.607], [0.756, 5.665, -16.575], [3.64, 5.661, -16.572], [-3.358, 7.539, -16.504], [-0.994, 7.536, -16.503], [2.199, 7.588, -15.432], [-2.179, 5.701, -15.124], [2.193, 3.14, -15.061], [-0.055, 10.55, -14.289], [0.078, 4.397, -14.289], [0.021, 7.577, -14.106], [0.004, 1.409, -14.105], [-2.173, 3.319, -13.709], [2.208, 5.778, -13.689], [-3.539, 5.464, -12.281], [-0.836, 5.456, -12.273], [-2.173, 7.981, -12.312], [2.191, 7.621, -11.694], [2.192, 3.138, -9.896], [-0.03, 4.628, -9.834], [0.043, 10.81, -9.835], [2.191, 9.25, -9.598], [-2.181, 7.751, -7.697], [-0.021, 6.169, -7.648], [-4.342, 6.171, -7.648], [2.188, 7.643, -7.527], [-2.185, 9.27, -5.463], [-2.185, 3.09, -5.463], [0.0, 10.816, -5.463], [0.0, 4.635, -5.463], [0.0, 0.0, -3.278], [0.0, 6.18, -3.278], [-2.185, 7.725, -3.278], [2.185, 7.725, -3.278], [-2.185, 9.27, -1.092], [-2.185, 3.09, -1.092], [0.0, 10.816, -1.092], [0.0, 4.635, -1.092], [0.0, 0.0, 1.092], [0.0, 6.18, 1.092], [-2.185, 7.725, 1.092], [2.185, 7.725, 1.092], [2.185, 3.09, 3.278], [-2.185, 3.09, 3.278], [0.0, 10.816, 3.278], [0.0, 4.635, 3.278], [0.0, 0.0, 5.463], [0.0, 6.18, 5.463], [-2.185, 7.725, 5.463], [2.185, 7.725, 5.463], [-0.004, 4.549, 7.524], [2.157, 9.258, 7.648], [-2.165, 9.258, 7.647], [-0.004, 10.836, 7.694], [-0.005, 6.151, 9.596], [2.143, 7.708, 9.828], [-2.155, 7.708, 9.826], [-0.006, 0.04, 9.892], [-0.008, 4.509, 11.68], [-0.011, 11.054, 12.3], [-1.356, 8.532, 12.265], [1.347, 8.536, 12.269], [-0.016, 2.663, 13.674], [-0.012, 6.387, 13.692], [-2.187, 4.476, 14.091], [2.164, 4.468, 14.091], [2.241, 7.443, 14.273], [-2.264, 7.454, 14.273], [-0.011, 0.024, 15.046], [-0.01, 8.769, 15.105], [-0.012, 4.473, 15.415], [1.171, 10.602, 16.487], [-1.192, 10.601, 16.487], [-1.454, 2.546, 16.556], [1.43, 2.548, 16.558], [-1.467, 6.322, 16.59], [1.445, 6.319, 16.591], [-0.013, 4.425, 17.731], [-0.012, 0.073, 18.059], [-0.012, 8.782, 18.07], [2.177, 7.526, 18.873], [2.18, 4.422, 18.86], [-2.205, 4.422, 18.861], [-2.201, 7.526, 18.873], [-0.012, 6.27, 19.663], [-0.012, 2.593, 19.669], [-0.012, 10.614, 20.011], [1.427, 8.73, 21.184], [-1.452, 8.73, 21.184], [2.917, 6.313, 21.184], [-2.942, 6.313, 21.183], [1.147, 4.433, 21.184], [-1.172, 4.433, 21.184], [-0.012, 10.613, 22.356], [-0.013, 6.266, 22.707], [-0.012, 2.591, 22.697], [-2.203, 7.521, 23.496], [-2.205, 4.416, 23.508], [2.181, 4.418, 23.508], [2.177, 7.522, 23.495], [-0.014, 0.067, 24.312], [-0.013, 8.776, 24.296], [-0.011, 4.417, 24.638]]}}], "notes_on_the_results": {"notes": ["the search could add or remove atoms at the chemical potentials given, as if from a reservoir, and the interface energy includes what that gained; had the two crystals been their only source, with pure elements left over, the same cells would give 1.84 J/m², or less if those elements reacted in turn"]}, "run_times": ["structure search with the learned potential PET-MAD, 3 runs (104 to 166 atoms): 491 to 1,176 s each on 16 vCPUs (AMD EPYC, Intel Xeon).", "r²SCAN relaxation in our DFT code, 2 runs (104 to 166 atoms): 83 to 342 s each on 16 vCPUs (AMD EPYC, Intel Xeon).", "r²SCAN single point in our DFT code (166 atoms): 664 s on 16 vCPUs (AMD EPYC).", "r²SCAN single point in our DFT code (104 atoms): 112 s on 16 vCPUs (AMD EPYC)."]}